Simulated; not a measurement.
{"formula": "C6H9ClN2", "space_group": "P-1", "property": "electric field gradients and quadrupole couplings", "method": {"name": "r²SCAN+rVV10", "program": "dft", "known_error": "In our tests on 74 crystals, 83 quadrupole couplings of various elements lay typically 10% from the measured ones, and within 25% four times in five, though small ones can be far off."}, "notes": ["The gradients are for atoms at rest. Vzz is the tensor's principal value of largest size. A coupling is the size of eQVzz/h, for the isotope's tabulated quadrupole moment Q (Stone, IAEA, INDC(NDS)-0833, 2021). A site's number counts its element's sites in the structure's order.", "Our tests had no ²H, and no ¹⁴N in a molecule. Where water or a CH₃, NH₃ or NH₄ group turns, a measured coupling is an average, and can be far smaller.", "The remaining notes are on the crystal's structure and ground state.", "In a crystal of molecules, the gap in r²SCAN+rVV10 was typically 35 to 45% narrower than by G₀W₀ in our tests."], "caution": "Some of these results are doubtful; see the notes after them.", "values": {"sites": {"C1": {"Vzz_1e21_V_per_m2": 0.82, "asymmetry": 0.48}, "C2": {"Vzz_1e21_V_per_m2": 1.86, "asymmetry": 0.87}, "C3": {"Vzz_1e21_V_per_m2": 3.47, "asymmetry": 0.14}, "C4": {"Vzz_1e21_V_per_m2": 1.28, "asymmetry": 0.24}, "C5": {"Vzz_1e21_V_per_m2": -1.99, "asymmetry": 0.4}, "C6": {"Vzz_1e21_V_per_m2": 5.08, "asymmetry": 0.34}, "H1": {"Vzz_1e21_V_per_m2": 2.82, "asymmetry": 0.04, "isotope": "2H", "quadrupole_coupling_size_MHz": 0.195, "highest_NQR_line_MHz": 0.148}, "H2": {"Vzz_1e21_V_per_m2": 2.72, "asymmetry": 0.08, "isotope": "2H", "quadrupole_coupling_size_MHz": 0.188, "highest_NQR_line_MHz": 0.145}, "H3": {"Vzz_1e21_V_per_m2": 2.66, "asymmetry": 0.07, "isotope": "2H", "quadrupole_coupling_size_MHz": 0.184, "highest_NQR_line_MHz": 0.141}, "H4": {"Vzz_1e21_V_per_m2": 2.81, "asymmetry": 0.03, "isotope": "2H", "quadrupole_coupling_size_MHz": 0.194, "highest_NQR_line_MHz": 0.147}, "H5": {"Vzz_1e21_V_per_m2": 2.8, "asymmetry": 0.02, "isotope": "2H", "quadrupole_coupling_size_MHz": 0.193, "highest_NQR_line_MHz": 0.146}, "H6": {"Vzz_1e21_V_per_m2": 2.5, "asymmetry": 0.05, "isotope": "2H", "quadrupole_coupling_size_MHz": 0.173, "highest_NQR_line_MHz": 0.132}, "H7": {"Vzz_1e21_V_per_m2": 2.76, "asymmetry": 0.09, "isotope": "2H", "quadrupole_coupling_size_MHz": 0.191, "highest_NQR_line_MHz": 0.147}, "H8": {"Vzz_1e21_V_per_m2": 2.7, "asymmetry": 0.04, "isotope": "2H", "quadrupole_coupling_size_MHz": 0.187, "highest_NQR_line_MHz": 0.142}, "H9": {"Vzz_1e21_V_per_m2": 2.99, "asymmetry": 0.07, "isotope": "2H", "quadrupole_coupling_size_MHz": 0.207, "highest_NQR_line_MHz": 0.158}, "N1": {"Vzz_1e21_V_per_m2": -8.24, "asymmetry": 0.92, "isotope": "14N", "quadrupole_coupling_size_MHz": 4.07, "highest_NQR_line_MHz": 4.0}, "N2": {"Vzz_1e21_V_per_m2": -6.85, "asymmetry": 0.42, "isotope": "14N", "quadrupole_coupling_size_MHz": 3.39, "highest_NQR_line_MHz": 2.89}, "Cl": {"Vzz_1e21_V_per_m2": 34.0, "asymmetry": 0.01, "Vzz_axis": "towards a neighbouring C", "isotope": "35Cl", "quadrupole_coupling_size_MHz": 67.3, "highest_NQR_line_MHz": 33.6}}}, "structure": {"cell": {"a": 6.38, "b": 7.262, "c": 7.541, "alpha": 86.95, "beta": 76.76, "gamma": 82.26}, "sites": [["C", "2i", 0.055, 0.2189, 0.4233], ["C", "2i", 0.1659, 0.3757, 0.3279], ["C", "2i", 0.1426, 0.7742, 0.0449], ["C", "2i", 0.3755, 0.4188, 0.3226], ["C", "2i", 0.3973, 0.5764, 0.2108], ["C", "2i", 0.4192, 0.315, 0.8452], ["H", "2i", 0.1272, 0.1656, 0.5364], ["H", "2i", 0.019, 0.8718, 0.1291], ["H", "2i", 0.076, 0.7227, 0.9388], ["H", "2i", 0.0713, 0.1035, 0.3318], ["H", "2i", 0.1177, 0.7367, 0.525], ["H", "2i", 0.2727, 0.3884, 0.8108], ["H", "2i", 0.2824, 0.8445, 0.9829], ["H", "2i", 0.3875, 0.2747, 0.9891], ["H", "2i", 0.4953, 0.3464, 0.3905], ["N", "2i", 0.0652, 0.4987, 0.2268], ["N", "2i", 0.2079, 0.6182, 0.1559], ["Cl", "2i", 0.4726, 0.0941, 0.7246]], "relaxed_in": "r²SCAN+rVV10", "starting_structure": "a measured one from the Crystallography Open Database"}, "ground_state": {"method": "r²SCAN+rVV10", "program": "dft", "energy_above_hull_meV_per_atom": 248, "magnetic_order": "none"}, "notes_on_the_results": {"notes": ["By Löwdin's projections, Cl's p orbital along the axis of Vzz holds 1.31 electrons, and the two across it 1.96 each on average. These counts move charge from anions to cations, so they compare only between sites with like neighbours, and to about 0.03 electron. In our tests such counts followed large changes of a gradient, but not always those of about 10%.", "Where the asymmetry is near 1, Vzz's sign and axis say little.", "The remaining notes are on the crystal's structure and ground state.", "Its volume ends 9% smaller than in the measured structure from which it began. The calculation leaves out thermal and zero-point expansion.", "Another structure of this formula, a measured one (COD 7101075) in space group P2_12_12_1, made of separate Cl and C₆H₉N₂ groups, lies 115 meV per atom below the crystal."]}, "run_times": {"this_property": ["r²SCAN+rVV10 single point with electric field gradients (36 atoms, 120 k-points): 8 s on 16 vCPUs (AMD EPYC).", "r²SCAN+rVV10 single point (36 atoms, 120 k-points): 18 s on 16 vCPUs (AMD EPYC).", "Together these used 6.9 vCPU-minutes."]}}